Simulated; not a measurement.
{"formula": "AgNi2F6", "space_group": "P-1", "property": "band gap", "method": {"name": "HSE06, without phonons or spin–orbit coupling", "program": "dft", "known_error": "In our tests on 44 magnetic insulators of 3d metals, HSE06 missed the measured gap, mostly an edge of absorption, by 0.7 eV on average, and was usually too wide."}, "notes": ["The least direct gap is taken within one spin.", "HSE06 can hold up moments and open a false gap in a compound that is really a metal, as many with one d electron or a mixed valence are.", "Coordinates of k are in the reciprocal axes of the conventional cell.", "The remaining notes are on the crystal's structure and ground state.", "r²SCAN+U can choose the wrong magnetic order, or give one to a crystal that really has none."], "caution": "The crystal's structure or ground state is in some doubt; see the notes after the results.", "values": {"band_gap_eV": 1.92, "gap_type": "indirect", "valence_top_at": "Γ", "conduction_bottom_at": "zone-boundary point k = (0.5, 0, 0)", "least_direct_gap_eV": 2.04, "least_direct_gap_at": "zone-boundary point k = (0.5, 0, 0)", "sizes_of_the_largest_moments_within_atomic_spheres_μB": {"Ni": 1.74, "Ag": 0.63, "F": 0.15}}, "structure": {"cell": {"a": 4.653, "b": 9.117, "c": 9.235, "alpha": 119.06, "beta": 93.68, "gamma": 90.02}, "sites": [["Ag", "1a", 0, 0, 0], ["Ag", "2i", 0.4994, 0.6677, 0.3344], ["Ni", "2i", 0.0001, 0.9992, 0.3359], ["Ni", "2i", 0.0123, 0.6597, 0.6631], ["Ni", "2i", 0.0126, 0.656, 0.9953], ["F", "2i", 0.208, 0.1273, 0.8943], ["F", "2i", 0.2149, 0.1266, 0.2427], ["F", "2i", 0.219, 0.4494, 0.2324], ["F", "2i", 0.2218, 0.7944, 0.5838], ["F", "2i", 0.2282, 0.4491, 0.9129], ["F", "2i", 0.2286, 0.1045, 0.557], ["F", "2i", 0.2322, 0.7885, 0.2272], ["F", "2i", 0.2332, 0.4476, 0.5513], ["F", "2i", 0.2402, 0.7411, 0.8763]], "relaxed_in": "r²SCAN+U (U = 2.4 eV on Ni)", "starting_structure": "a calculated one from the Alexandria database"}, "ground_state": {"method": "r²SCAN+U", "program": "dft", "energy_above_hull_meV_per_atom": 75, "band_gap_eV": 0.4, "magnetic_order": "ferrimagnetic", "kind_of_order_is_decided_in_this_method": false}, "notes_on_the_results": {"notes": ["Both edges belong to the majority spin.", "The remaining notes are on the crystal's structure and ground state.", "The crystal's relaxation began in space group P-3m1 with 27 atoms in the primitive cell, and didn't keep that symmetry.", "Another structure of this formula, one from Alexandria in space group P4_2/mnm, lies 32 meV per atom below the crystal.", "The magnetic order is undecided, since the states that were compared may fill their orbitals differently."]}, "run_times": {"this_property": ["HSE06 single point with band energies (27 atoms, 30 k-points, bands at 6 k-points, spin-polarised): 3.7 min on 16 vCPUs (Intel Xeon)."]}}